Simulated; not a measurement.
{"what": "The passage of one C atom through monolayer 1H-WS₂ with two S vacancies, one in each face and as close as they can be.", "series": ["Non-metal atoms through monolayer 1H-WS₂ with two S vacancies, one in each face and as close as they can be (the atom changes)", "C atoms through openings in monolayer 1H-WS₂ (the opening changes)", "C atoms through sheets with two chalcogen vacancies, one in each face and as close as they can be (the sheet changes)"], "method": "Plane-wave PAW DFT in VASP 6.6.1, with Gaussian smearing of 0.01 eV, and a correction of the energy for the cell's dipole. Structures, and every value that names no other method, are from r²SCAN+rVV10 on Γ alone, at its own lattice constant. Structures, paths and vibrations are on quicker settings (450 eV, coarser grids and softer datasets), and the values under energies are single points at 500 eV. At each minimum and top the next lower total moment was tried too. So was the next higher, if the free guest and the empty sheet have that much, if moments were opposed, or if the gap for turning a spin was under 1.2 eV. Where a low-lying state had two or more unpaired electrons on separate atoms, one start with those opposed was tried as well. The values of HSE06+D3(BJ), rev-vdW-DF2, RPBE+D3(0) are single points at those structures, from r²SCAN+rVV10's lowest spin state and any of another total within 0.4 eV, and not their own minima or saddles. D3 is added by the library dftd3, with no three-body term. Each value under energies includes the change that r²SCAN+rVV10 gave on a shifted 2×2 k-mesh. The periodic cell is neutral, with one guest, and the sheet free-standing, with no substrate or field. Spin is collinear, with no spin–orbit coupling. Energies are static, with no zero-point or thermal terms, except where they say so.", "search": "The learned potential PET-MAD-S 1.6 proposed the structures: it dropped the atom on up to ten spots of each face (or of one, where they're alike) and put it at 16 random places in the sheet, all within 2.4 Å of the defect's middle, and relaxed 1 way through, of which 1 had its minima relaxed in DFT. The minima and tops given here were then relaxed in r²SCAN+rVV10, with every atom free and the cell fixed, by our own optimiser. A hop's images were roughly relaxed across it, each with a spring to its proposed place, and its saddle was then converged with no spring. A saddle's order was tested only in the guest's own vibrations. The atom was also dropped into the widest channel in r²SCAN+rVV10 itself, and straight over the potential's best landing if that lay within the sheet and no other drop had reached it. The path is the lowest over all those hops, which may be joined through copies by symmetry. Hops that looked far lower than the highest weren't climbed. No path was tried on which the atom stays behind in place of one of the sheet's, or carries one away, so a lower route may exist.", "lab_check": "This kind missed its only measured barrier: r²SCAN+rVV10 gives 4.2 eV for H through flat graphene, four times the 1.0 eV that one lab infers for it (Sun et al., arXiv:1912.09220), perhaps of another process. H's binding to graphene is within 3% of a value inferred from its lifetime on graphite, and Si's bond in graphene's vacancy within 4% of its imaged length. Six of seven observed sites or moments are right. The exception is H on h-BN, which is seen on B in a thin film, and here rests unbonded. Nothing is checked for the chalcogenides, or for a barrier at a defect.", "known_errors": "The search can miss a lower path or minimum. Two random cases that were searched again, harder and from another seed, gave the same within 1 meV, which is too few to say how often. The cell's size is still untested for atoms. The other functionals are at the main one's lattice constant, so part of their spread is strain. In graphene and h-BN, RPBE gains about 0.8 eV for each Å by which the sheet's bonds lengthen in all, which can be most of a low barrier, and rev-vdW-DF2 a third of that. ", "definitions": "A minimum counts if the guest has pulled none of the sheet's atoms from its place and lies within 3.2 Å of the defect's axis, or else only where no other was found. A landing is the lowest such one that an atom dropped from that side relaxed into, which can lie within the sheet, or any lower one on the paths at over 2.1 Å from the middle on that side, if the way from there has the same top. A barrier is the path's top over that landing, so it leaves out the energy to get away again afterwards. The binding energy is the free atom's and the empty sheet's, less that of the deepest minimum that counts, which needn't lie on the path. A height is over the sheet's middle plane, as that lies about the atom.", "empty_sheet": {"cell": "W27S52", "lattice_constant_A": 3.175, "faces_are_alike": true, "widest_straight_channel_radius_to_the_nuclei_A": 1.74, "cell_moment_muB": 0, "gap_between_the_cells_levels_at_Γ_eV": {"r²SCAN+rVV10": 1.37, "HSE06+D3(BJ)": 1.82}, "about": "It was relaxed from the lowest form that an earlier search, in our DFT code, had found from starts near the plain cut. One whose atoms have hopped to other sites could be lower.", "largest_move_as_the_opening_relaxed_A": 0.2}, "free_atom_moment_muB": {"r²SCAN+rVV10": 2.0, "HSE06+D3(BJ)": 2.0, "rev-vdW-DF2": 2.0, "RPBE+D3(0)": 2.0}, "outcome": "In r²SCAN+rVV10 the top lies 7.5 eV under the free atom, so the barrier and any rate are only those of moving between two bound sites, and not of getting free. In r²SCAN+rVV10 the opening holds the atom 6.2 eV more tightly than the perfect sheet's face does, so getting away costs more than passing.", "energies": {"barrier_from_above_eV": {"r²SCAN+rVV10": 0.51, "HSE06+D3(BJ)": 0.49, "rev-vdW-DF2": 0.57, "RPBE+D3(0)": 0.58}, "binding_energy_eV": {"r²SCAN+rVV10": 7.99, "HSE06+D3(BJ)": 8.32, "rev-vdW-DF2": 7.98, "RPBE+D3(0)": 7.72}, "top_over_the_free_atom_eV": {"r²SCAN+rVV10": -7.48, "HSE06+D3(BJ)": -7.83, "rev-vdW-DF2": -7.41, "RPBE+D3(0)": -7.14}, "deepest_minimum_over_an_adatom_on_the_perfect_sheet_eV": {"r²SCAN+rVV10": -6.24, "HSE06+D3(BJ)": -6.6, "rev-vdW-DF2": -6.13, "RPBE+D3(0)": -5.82}, "top_over_an_adatom_on_the_perfect_sheet_eV": {"r²SCAN+rVV10": -5.73, "HSE06+D3(BJ)": -6.11, "rev-vdW-DF2": -5.57, "RPBE+D3(0)": -5.24}}, "agreement": {"barrier_from_above": "The 4 functionals span 0.090 eV (18% of r²SCAN+rVV10's value), and agree on the sign.", "binding_energy": "The 4 functionals span 0.60 eV (8% of r²SCAN+rVV10's value), and agree on the sign.", "top_over_the_free_atom": "The 4 functionals span 0.69 eV (9% of r²SCAN+rVV10's value), and agree on the sign."}, "the_guest's_vibrations_per_cm": {"about": "Harmonic, and negative where imaginary. The sheet is held still, so the top's lowest, which is taken as the one along the path, can be real. Those under about 100, or 200 for H, are within the noise.", "at_the_landing_from_above": [505, 766, 767], "at_the_top": [-326, 843, 847]}, "what_zero_point_energy_would_add_to_the_barrier_eV": -0.02, "rates": {"about": "Passages a second of an atom at the upper landing, by harmonic transition-state theory with no tunnelling: the prefactor times exp(−barrier/kT). The prefactor has only the guest's own vibrations and zero-point energy, with the sheet held still and soft or imaginary modes taken as at least 50 cm⁻¹, so it's rough, by a factor of ten or more. It leaves out getting away on the far side, and the atom's leaving, pairing or etching the sheet by easier ways.", "at_25_C": {"log10_of_the_prefactor_per_s": 13.1, "log10_of_the_rate_per_s": {"r²SCAN+rVV10": 4.5, "HSE06+D3(BJ)": 4.8, "rev-vdW-DF2": 3.5, "RPBE+D3(0)": 3.3}, "spread_in_decades": 1.5}, "at_400_C": {"log10_of_the_prefactor_per_s": 13.1, "log10_of_the_rate_per_s": {"r²SCAN+rVV10": 9.3, "HSE06+D3(BJ)": 9.4, "rev-vdW-DF2": 8.8, "RPBE+D3(0)": 8.8}, "spread_in_decades": 0.7}}, "landing_from_above": {"height_A": 0.69, "nearest_neighbours_A": {"W": [1.97, 1.97, 1.97]}, "moment_in_the_guest's_paw_sphere_muB": 0.0, "guest_bader_charge_e": -1.27, "largest_move_of_a_sheet_atom_A": 0.21, "cell_moment_muB": 0, "gap_between_the_cells_levels_at_Γ_eV": {"r²SCAN+rVV10": 1.39, "HSE06+D3(BJ)": 1.84}}, "top_of_the_path": {"height_A": 0.0, "nearest_neighbours_A": {"W": [1.94, 1.94, 1.94]}, "moment_in_the_guest's_paw_sphere_muB": 0.0, "guest_bader_charge_e": -1.38, "largest_move_of_a_sheet_atom_A": 0.3, "sheet_bonds_opened": ["W–W from 2.83 to 3.35 Å", "W–W from 2.83 to 3.35 Å", "W–W from 2.83 to 3.35 Å"], "cell_moment_muB": 0, "gap_between_the_cells_levels_at_Γ_eV": {"r²SCAN+rVV10": 1.11, "HSE06+D3(BJ)": 1.65}, "energy_of_deforming_the_sheet_alone_eV": 1.63}, "path": {"about": "From above to below, in r²SCAN+rVV10 on the quicker settings and the coarser mesh. Energies count from the landing from above, and the images' include the smearing's entropy. Images are only roughly relaxed, on springs, and can lie a few per cent over a saddle. Of two humps in a hop that mirror each other only one was climbed.", "steps": [{"minimum_eV": 0.0, "height_A": 0.69, "nearest_neighbours_A": {"W": [1.97, 1.97, 1.97]}}, {"hop": "climbed", "top_eV": 0.49, "images_height_A": [0.69, 0.35, 0.0, -0.34, -0.69], "images_eV": [0.0, 0.23, 0.49, 0.23, 0.0], "images_cell_moment_muB": [0.0, 0.0, 0.0, 0.0, 0.0]}, {"minimum_eV": 0.0, "height_A": -0.69, "nearest_neighbours_A": {"W": [1.97, 1.97, 1.97]}}], "crosses_this_far_from_the_axis_A": 0.0}, "structures": {"about": "Cartesian positions in Å, from r²SCAN+rVV10, of the guest and then of 24 of the sheet's atoms about its way.", "cell": [[14.286, 8.248, 0.0], [-14.286, 8.248, 0.0], [0.0, 0.0, 17.0]], "empty": ["W 3.12 -1.80 0.00", "W 1.42 0.82 0.00", "S 3.06 0.02 1.55", "S 3.06 0.02 -1.55", "W 4.72 0.92 0.00", "W -1.42 0.82 0.00", "W -3.15 3.63 0.00", "S -1.54 2.64 1.55", "S -1.54 2.64 -1.55", "W 0.00 3.61 0.00", "S 1.54 2.64 1.55", "S 1.54 2.64 -1.55", "W 3.15 3.63 0.00", "W -1.56 -4.54 0.00", "W -3.12 -1.80 0.00", "S -1.51 -2.66 1.55", "S -1.51 -2.66 -1.55", "W 1.56 -4.54 0.00", "W 0.00 -1.64 0.00", "S 1.51 -2.66 1.55", "S 1.51 -2.66 -1.55", "W -4.72 0.92 0.00", "S -3.06 0.02 1.55", "S -3.06 0.02 -1.55"], "landing_from_above": ["C 0.00 0.00 0.70", "W 3.15 -1.82 0.01", "W 1.60 0.92 0.01", "S 3.15 0.02 1.57", "S 3.14 0.00 -1.56", "W 4.76 0.91 -0.01", "W -1.60 0.92 0.01", "W -3.17 3.67 -0.01", "S -1.59 2.71 1.58", "S -1.57 2.72 -1.56", "W 0.00 3.64 0.01", "S 1.59 2.71 1.57", "S 1.57 2.72 -1.56", "W 3.17 3.67 -0.01", "W -1.59 -4.58 -0.01", "W -3.15 -1.82 0.01", "S -1.55 -2.73 1.58", "S -1.57 -2.72 -1.56", "W 1.59 -4.58 -0.01", "W 0.00 -1.85 0.01", "S 1.55 -2.73 1.58", "S 1.57 -2.72 -1.56", "W -4.76 0.91 -0.01", "S -3.15 0.02 1.58", "S -3.14 0.00 -1.56"], "top_of_the_path": ["C 0.00 0.00 0.00", "W 3.15 -1.82 0.00", "W 1.68 0.97 0.00", "S 3.17 0.02 1.57", "S 3.17 0.02 -1.58", "W 4.79 0.91 0.00", "W -1.68 0.97 0.00", "W -3.18 3.69 0.00", "S -1.60 2.74 1.57", "S -1.60 2.73 -1.57", "W 0.00 3.64 0.00", "S 1.60 2.74 1.57", "S 1.60 2.74 -1.57", "W 3.18 3.69 0.00", "W -1.61 -4.60 0.00", "W -3.15 -1.82 0.00", "S -1.57 -2.76 1.57", "S -1.57 -2.76 -1.58", "W 1.61 -4.60 0.00", "W 0.00 -1.93 0.00", "S 1.57 -2.75 1.57", "S 1.57 -2.76 -1.58", "W -4.79 0.91 0.00", "S -3.17 0.02 1.58", "S -3.17 0.02 -1.58"]}, "run_times": ["r²SCAN+rVV10 relaxations of the perfect sheet's unit in VASP, at eight lattice constants (3 atoms): 508 s on 32 vCPUs (AMD EPYC).", "r²SCAN+rVV10 relaxation in VASP, with any trials of other spin states, 6 runs (79 to 80 atoms): 313 to 15,017 s each on 32 vCPUs (AMD EPYC, Intel Xeon).", "a search for resting places and paths, by the learned potential PET-MAD-S 1.6 (80 atoms): 184 s on 8 vCPUs (AMD EPYC).", "r²SCAN+rVV10 relaxation of one image across its path, in VASP, 3 runs (80 atoms): 1,281 to 3,118 s each on 16 vCPUs (AMD EPYC, Intel Xeon).", "r²SCAN+rVV10 search for a saddle in VASP, with the guest's vibrations and any trials of other spin states there (80 atoms): 2,435 s on 32 vCPUs (Intel Xeon).", "single points in VASP, with any trials of other spin states, by r²SCAN+rVV10, rev-vdW-DF2, RPBE+D3(0), 3 runs (79 to 80 atoms): 3,102 to 6,745 s each on 16 vCPUs (AMD EPYC).", "single points in VASP, with any trials of other spin states, by r²SCAN+rVV10, HSE06+D3(BJ), 3 runs (79 to 80 atoms): 2,328 to 4,145 s each on 32 vCPUs (AMD EPYC, Intel Xeon).", "single points in VASP, with any trials of other spin states, by r²SCAN+rVV10 (79 atoms): 6,304 s on 16 vCPUs (AMD EPYC).", "the guest's vibrations by finite differences, in r²SCAN+rVV10, in VASP (80 atoms): 1,644 s on 16 vCPUs (AMD EPYC).", "single points in VASP, with any trials of other spin states, by r²SCAN+rVV10, rev-vdW-DF2, RPBE+D3(0) (1 atoms): 652 s on 8 vCPUs (AMD EPYC).", "single points in VASP, with any trials of other spin states, by r²SCAN+rVV10, HSE06+D3(BJ) (1 atoms): 497 s on 8 vCPUs (AMD EPYC).", "single points in VASP, with any trials of other spin states, by r²SCAN+rVV10 (1 atoms): 150 s on 8 vCPUs (AMD EPYC)."]}